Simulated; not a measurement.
{"formula": "Ba3Pu2MoO9", "space_group": "Pc", "property": "Bader charges", "method": {"name": "r²SCAN+U (U = 1 eV on Pu and 2.7 eV on Mo), with Bader's analysis of the density", "program": "our DFT code", "known_error": "In our tests on over 100 crystals, our DFT code's and VASP's mean charges of an element differed by 0.01 e in the median, and by about 0.3 e at most, in perchlorates, where our DFT code's match a calculation with all the electrons."}, "notes": ["A Bader charge is not an oxidation state: in a salt it's usually smaller, and in an alloy it also counts how the atoms share the space.", "Our own script averages the atoms' charges, and gives any maximum of the density on a bond between two like atoms of a non-metal or metalloid to those atoms.", "The values leave out spin–orbit coupling.", "The remaining notes are on the crystal's structure and ground state.", "The gap in r²SCAN+U may be too narrow, but a U on Mo or W can also open a gap in a crystal that is really a metal.", "r²SCAN+U can choose the wrong magnetic order, or give one to a crystal that really has none.", "With a U, an order of the d orbitals can distort a crystal far more than it really does."], "caution": "The crystal's structure or ground state is in some doubt; see the notes after the results.", "values": {"mean_charges_e": {"Ba": 1.58, "Pu": 2.39, "Mo": 2.34, "O": -1.32}, "mean_basin_volumes_Å3": {"Ba": 23.4, "Pu": 15.5, "Mo": 10.6, "O": 14.0}}, "structure": {"cell": {"a": 7.465, "b": 6.025, "c": 10.583, "beta": 91.15}, "sites": [["Ba", "2a", 0, 0.2454, 0], ["Ba", "2a", 0.3176, 0.2522, 0.6634], ["Ba", "2a", 0.6621, 0.2536, 0.3297], ["Pu", "2a", 0.4846, 0.2504, 0.9975], ["Pu", "2a", 0.8346, 0.2492, 0.6644], ["Mo", "2a", 0.1594, 0.2506, 0.3308], ["O", "2a", 0.0001, 0.2506, 0.4949], ["O", "2a", 0.0239, 0.0163, 0.763], ["O", "2a", 0.2926, 0.4803, 0.8969], ["O", "2a", 0.3182, 0.2492, 0.1664], ["O", "2a", 0.3355, 0.0446, 0.4185], ["O", "2a", 0.6304, 0.458, 0.5701], ["O", "2a", 0.6613, 0.2552, 0.8323], ["O", "2a", 0.6906, 0.0468, 0.0945], ["O", "2a", 0.9804, 0.4531, 0.2416]], "relaxed_in": "r²SCAN+U (U = 1 eV on Pu and 2.7 eV on Mo)", "starting_structure": "a calculated one from the Alexandria database"}, "ground_state": {"method": "r²SCAN+U", "program": "our DFT code", "energy_above_hull_meV_per_atom": 26, "magnetic_order": "ferrimagnetic", "kind_of_order_is_decided_in_this_method": false}, "notes_on_the_results": {"notes": ["The remaining notes are on the crystal's structure and ground state.", "The crystal's structure is within 0.1 Å of space group P2_1/c.", "The crystal's relaxation began in space group P-3m1 with 15 atoms in the primitive cell, and didn't keep that symmetry.", "The ground state's moments on plutonium are the spins alone, without the orbital moments that spin–orbit coupling brings. The real moments on plutonium, and their order, may be quite different, or they may vanish.", "The magnetic order is undecided, since the lowest states are too close to rank with confidence.", "The gap depends on the order: in r²SCAN+U and on the same k-points, another state, with opposed spins and no net moment, has a gap that is 0.14 eV wider."]}, "run_times": {"this_property": ["Our DFT code, r²SCAN+U single point with Bader charges (30 atoms, 90 k-points, spin-polarised): 4.9 min on 16 vCPUs (Intel Xeon)."]}}